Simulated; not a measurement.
{"formula": "ZrGe2F8", "space_group": "C2/m", "property": "band gap", "method": {"name": "HSE06, without phonons or spin–orbit coupling, but for the values that name the coupling", "program": "dft", "known_error": "In our tests on ten ionic halides to which it gave 4 to 6 eV, HSE06 was 1.1 to 2.6 eV narrower than the measured band gap."}, "notes": ["HSE06's band edges were sought on its k-mesh, at points where the ground state's bands lie at or near their edges, and where its own levels pointed to a narrower gap. So a place that symmetry doesn't fix is usually taken from those bands, and is only rough.", "Coordinates of k are in the reciprocal axes of the conventional cell."], "values": {"band_gap_eV": 5.65, "gap_type": "indirect", "valence_top_at": "near k = (0.7, 0, −0.35)", "conduction_bottom_at": "zone-boundary point k = (0.5, 0.5, −0.5)", "least_direct_gap_eV": 5.77, "least_direct_gap_at": "near k = (0.56, 0, −0.39)", "band_gap_with_spin_orbit_eV": 5.64}, "structure": {"cell": {"a": 9.225, "b": 7.263, "c": 5.099, "beta": 104.2}, "sites": [["Zr", "2a", 0, 0, 0], ["Ge", "4i", 0.3564, 0, 0.715], ["F", "4i", 0.1318, 0, 0.7325], ["F", "4i", 0.3838, 0, 0.0834], ["F", "8j", 0.1283, 0.1972, 0.2183]], "relaxed_in": "r²SCAN+rVV10", "starting_structure": "a calculated one from the Alexandria database"}, "ground_state": {"method": "r²SCAN+rVV10", "program": "dft", "energy_above_hull_meV_per_atom": 78, "band_gap_eV": 4.7, "magnetic_order": "none"}, "notes_on_the_results": {"notes": ["The gap with spin–orbit coupling is HSE06's, less the 0.01 eV that the coupling takes from the gap in r²SCAN on this structure."]}, "run_times": {"this_property": ["HSE06 single point with band energies (11 atoms, 36 k-points, bands at 11 k-points): 19 s on 16 vCPUs (AMD EPYC).", "r²SCAN single point, 2 runs (11 atoms): 7 s (60 k-points) and 20 s (256 k-points) on 4 vCPUs (AMD EPYC).", "r²SCAN single point with band energies (11 atoms, 60 k-points, bands at 118 k-points): 12 s on 16 vCPUs (Intel Xeon).", "r²SCAN single point with band energies (11 atoms, 60 k-points, bands at 88 k-points): 12 s on 4 vCPUs (AMD EPYC).", "r²SCAN+SOC single point with band energies (11 atoms, 60 k-points, with a search for the band edges over many further k-points): 11 s on 16 vCPUs (AMD EPYC).", "Together these used 14 vCPU-minutes.", "Of these, the runs added for a study of the band edges with spin–orbit coupling (methods run: r²SCAN, r²SCAN+SOC) used 8.7 vCPU-minutes.", "A calculation may also rest on runs that weren't added for it."]}}